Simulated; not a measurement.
{"formula": "BaHBr", "space_group": "P4/nmm", "property": "Bader charges", "method": {"name": "r²SCAN+rVV10, with Bader's analysis of the density", "program": "our DFT code", "known_error": "In our tests on over 100 crystals, our DFT code's and VASP's mean charges of an element differed by 0.01 e in the median, and by about 0.3 e at most, in perchlorates, where our DFT code's match a calculation with all the electrons."}, "notes": ["A Bader charge is not an oxidation state: in a salt it's usually smaller, and in an alloy it also counts how the atoms share the space.", "Our own script averages the atoms' charges, and gives any maximum of the density on a bond between two like atoms of a non-metal or metalloid to those atoms.", "The remaining notes are on the crystal's structure and ground state.", "The gap in r²SCAN+rVV10 is typically 20 to 30% too narrow, by our tests."], "structure": {"origin_choice": 2, "cell": {"a": 4.52, "c": 7.32}, "sites": [["Ba", "2c", 0.25, 0.25, 0.1943], ["H", "2a", 0.75, 0.25, 0], ["Br", "2c", 0.25, 0.25, 0.6568]], "relaxed_in": "r²SCAN+rVV10", "starting_structure": "a measured one from the Crystallography Open Database"}, "values": {"mean_charges_e": {"Ba": 1.49, "H": -0.7, "Br": -0.79}, "mean_basin_volumes_Å3": {"Ba": 26.4, "H": 12.0, "Br": 36.4}}, "ground_state": {"method": "r²SCAN+rVV10", "program": "our DFT code", "energy_above_hull_meV_per_atom": 0, "magnetic_order": "none"}, "run_times": {"this_property": ["Our DFT code, r²SCAN+rVV10 single point with Bader charges (6 atoms, 256 k-points): 16 s on 4 vCPUs (Intel Xeon)."]}}